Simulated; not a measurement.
{"formula": "SrTiO3", "space_group": "R-3c", "property": "point defect", "of": {"defect": "F on O's site"}, "method": {"name": "r²SCAN supercell at one k-point, searched from several starting structures in PBEsol, corrected for its size, and set against HSE06's band edges", "program": "VASP 6.6.1, with our DFT code for the band edges and the permittivity, and pydefect 0.10.1 for the correction", "known_error": "Twenty donors' levels were 0.15 eV from measured ones on average, but the seven deeper than 0.1 eV were 0.4 off and the worst 1.4; formation energies were 0.5 eV off for Schottky and Frenkel pairs, nearly all in halides, and a like calculation of neutral oxygen vacancies was 0.8 eV off."}, "notes": ["Charges from +1 to −1 were calculated, in a supercell of 60 atoms whose images lie 9.6 Å apart. There, at one mean-value k-point, away from Γ, VASP relaxed nine defect structures with PBEsol, and then, with r²SCAN, the best at each charge that the defect held. A relaxation stops, often at its first step in the second functional, once it is predicted to gain under 4 meV more in the first or 8 meV in the second, and that gain is counted. One that runs out of steps may have up to 50 meV left. The size correction (after Kumagai and Oba) uses a static permittivity taken as over 200. In our DFT code's perturbation theory with r²SCAN a polar vibration is imaginary, at 92i cm⁻¹, so the crystal has no static permittivity of its own, and that vibration is taken as real and very soft.", "Only the nearest neighbours are listed, so longer bonds may be left out. In such a compound of Ti, HSE06's gap may be too wide as well as too narrow, and the levels' depths err with it. The edges' error also passes into the formation energies of charged states, and of those with a shallow or localised carrier.", "The remaining notes are on the crystal's structure and ground state.", "The gap in r²SCAN is typically 20 to 30% too narrow, by our tests."], "caution": "Some of these results are doubtful; see the notes after them.", "values": {"host_band_gap_eV": 3.4, "stable_charges": [1, 0], "transition_levels": [{"charges": "+1/0", "above_valence_band_eV": 3.4, "below_conduction_band_eV": 0.0, "kind": "shallow donor"}], "formation_energy_with_fermi_level_at_valence_band_top_eV": {"+1": -3.24, "0": 0.16}, "formation_energy_with_fermi_level_in_mid_gap_eV": -1.54, "growth_for_these_energies": {"favours_the_defect": "most", "chemical_potentials_from_elements_at_0_K_eV": {"F": -5.18, "O": -4.65}, "in_equilibrium_with": ["solid SrF₂ from the Materials Project", "solid TiO from the Materials Project"]}}, "structure": {"cell": {"a": 5.526, "c": 13.518}, "sites": [["Sr", "6a", 0, 0, 0.25], ["Ti", "6b", 0, 0, 0], ["O", "18e", 0.4815, 0, 0.25]], "relaxed_in": "r²SCAN", "starting_structure": "a calculated one from the Open Quantum Materials Database"}, "ground_state": {"method": "r²SCAN", "program": "our DFT code", "energy_above_hull_meV_per_atom": 0, "magnetic_order": "none"}, "notes_on_the_results": {"notes": ["By its imaginary polar vibration the perfect crystal would distort at 0 K, and these numbers are for the undistorted form.", "Aligned by the mean electrostatic potential, HSE06's valence-band top lies 0.70 eV below r²SCAN's, and its conduction-band bottom 0.40 eV above r²SCAN's, whose gap is 2.31 eV with the supercell's settings. Unless it is said below, a deep level stays put while those edges move, so its depth changes by that edge's shift.", "The level (+1/0) is shallow: no deeper state of its electron was found by a search that began in PBEsol, and a hydrogen-like model with a calculated band mass of 0.86 free-electron masses binds it by under 0.01 eV.", "At a charge of +1, it has 2 Ti at 2.10 Å and 4 Sr at 2.65 to 2.90 Å, where O had 2 Ti at 1.96 Å and 4 Sr at 2.66 to 2.87 Å.", "At a charge of −1 the extra electrons spread widely from each of the search's usual starting structures that settled in PBEsol, whose conduction band lies too low. So three distorted starting structures were relaxed again at a k-point where that band lies 0.13 eV higher. None gave a settled structure with those electrons localised in the gap. A DX centre isn't ruled out.", "F₂ and O₂ are taken as no richer than at 1000 K and 1 bar, and all else is at 0 K. With the Fermi level less than 3.24 eV above the valence-band top its energy is below zero, so it would form until it had pushed the Fermi level back."]}, "run_times": {"this_property": ["Our DFT code, r²SCAN single point, 2 runs (10 atoms): 6 s (4×4×4 k-mesh) and 6 s (7×7×7 k-mesh) on 4 vCPUs (AMD EPYC).", "Our DFT code, HSE06 single point (10 atoms, 4×4×4 k-mesh): 10 s on 16 vCPUs (AMD EPYC).", "Our DFT code, r²SCAN single point with band energies (10 atoms, 243 k-points, bands at 4 k-points): 7 s on 4 vCPUs (AMD EPYC).", "Our DFT code, r²SCAN DFPT Γ-point phonons, permittivity and Born charges with their ground state (10 atoms, 5×5×5 k-mesh, further k-points of its own for the field's response): 19 s on 16 vCPUs (AMD EPYC).", "pydefect, finite-size charge corrections, 9 runs: 2 to 4 s each on 4 vCPUs, summing to 25 s.", "Its runs, timed or not, include those on the perfect crystal, and any on an element, but not those behind its hull of competing phases."]}}